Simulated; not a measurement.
{"formula": "Ca3Rh4P4", "space_group": "I-43m", "property": "orbital make-up of the electronic states", "method": {"name": "r²SCAN, with Löwdin's projections of the states", "program": "our DFT code", "known_error": "In our tests on 61 crystals, our DFT code and VASP agreed within 0.05 eV on a centre and 1 point on a share nine times in ten, but another choice of orbitals often changes a share by 10 to 60% of itself, and typically moves a centre by 0.1 eV, or by 0.3 for an early metal's d and 0.7 for a metal's p."}, "notes": ["Our DFT code projects the states on free atoms' orbitals, made orthogonal by Löwdin's method, and our own script averages over energy, so counts and shares are approximate.", "A shell's centre is the mean energy of the middle 80% of its filled states, over all its element's atoms, and its marks are the means around their 10% and 90% points. Its count includes its share of the bonds, so a formally empty shell has one too.", "Energies are from the Fermi level, and states are counted down to −12 eV, or −17 for P 3p. A shell may have gaps between its marks, so its centre is a mean and needn't be a level. Weight in a distant band can pull a mark far out, and the centre too.", "Densities of states are of both spins, and are converged to about 5%, except beside narrow peaks and in dips. Those at the Fermi level are averaged over about 0.1 eV, so beside a steep edge they take in its tail.", "The rest of the states lies in shells that aren't named, such as most elements' outer s, or in no orbital, as between the atoms. Most metals' empty p shells aren't projected on, so their neighbours' counts and shares take in part of that weight.", "The empty d shell of Ca is projected on for the shares, and not for the counts.", "The d shell of Ca is wide enough to take in part of the neighbours' states, so its weight at the Fermi level can be too high."], "caution": "The crystal's structure or ground state is in some doubt; see the notes after the results.", "values": {"filled_shells": {"Rh 4d": {"electrons_per_atom": 8.4, "centre_eV": -3.48, "lower_mark_eV": -5.9, "upper_mark_eV": -1.3}, "P 3p": {"electrons_per_atom": 3.9, "centre_eV": -4.58, "lower_mark_eV": -6.3, "upper_mark_eV": -1.1}}, "states_at_the_fermi_level_per_eV_per_atom": 0.6, "mean_states_per_eV_per_atom_in_ranges_from_the_fermi_level": {"−1.5 to 0 eV": 0.45, "−0.3 to 0 eV": 0.56, "0 to 0.3 eV": 0.48, "0 to 1.5 eV": 0.42}, "shares_at_the_fermi_level_percent": {"Rh 4d": 48, "P 3p": 30, "Ca 3d": 15, "the rest": 7}, "states_at_the_fermi_level_per_eV_per_atom_of_its_element": {"Ca 3d": 0.33, "Rh 4d": 0.79, "P 3p": 0.49}}, "structure": {"cell": {"a": 7.33}, "sites": [["Ca", "6b", 0, 0.5, 0.5], ["Rh", "8c", 0.1456, 0.1456, 0.1456], ["P", "8c", 0.3207, 0.3207, 0.3207]], "relaxed_in": "r²SCAN", "starting_structure": "a calculated one from the Alexandria database"}, "ground_state": {"method": "r²SCAN", "program": "our DFT code", "energy_above_hull_meV_per_atom": 96, "magnetic_order": "none"}, "notes_on_the_results": {"notes": ["Within 1.5 eV of the Fermi level the density of states, per eV and atom and averaged over about 0.1 eV, is highest (0.60) at the Fermi level. It stays above half of that from −1.58 to +0.62 eV, which reaches beyond those 1.5 eV. Within 1.5 eV of the Fermi level it is lowest (0.27) at +0.75 eV.", "The remaining notes are on the crystal's structure and ground state.", "Another structure of this formula, one built by analogy with a form of Nd₃Rh₄P₄, in space group Immm, lies 87 meV per atom below the crystal."]}, "run_times": {"this_property": ["Our DFT code, r²SCAN single point with density of states, 2 runs (11 atoms, 7×7×7 k-mesh, 13×13×13 k-mesh for the density of states): 19 to 22 s each on 16 vCPUs (Intel Xeon).", "Of these, the runs added for the analysis of the shells (methods run: r²SCAN) used 5.9 vCPU-minutes.", "Of these, the runs added for the analysis of the Fermi level (methods run: r²SCAN) used 5.1 vCPU-minutes.", "A calculation may also rest on runs that weren't added for it."]}}